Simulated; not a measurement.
{"material": "amorphous Hf₅₀Si₃₀Zr₁₃La₇ oxide", "family": "amorphous high-κ oxides", "design": {"base": "Hf", "second": "La", "second_percent": 7, "third": "Zr", "third_percent": 13, "fourth": "Si", "fourth_percent": 30, "nitrogen": 0}, "nominal_atomic_percent": {"Hf": 16.86, "La": 2.36, "O": 66.27, "Si": 10.12, "Zr": 4.38}, "method": "One cell of this glass, which learned potentials quenched from the melt and DFT then relaxed. One cell's values scatter about the glass's. Springs kept the hot anions from pairing. So fast a quench leaves more disorder than a real glass has, and the composition may really crystallise or unmix. VASP then calculated the cells in r²SCAN+rVV10 at one k-point, without spin. A cell counts as relaxed if no force is over 0.15 eV/Å. A learned potential proposes how the ions follow a strain or a field, and directions in which it slides are pinned. That can leave one cell's modulus a fifth too high. The moduli are Voigt's averages, an upper bound. Neighbours are counted within 1.32 times the cation's usual distance to its three nearest anions, and their means are over the cations. The mean bond length averages each kind of bond's median. The formation energy is from the elements' crystals and molecules, whose runs had their own cutoff and k-meshes, with no correction. The electrons' responses are plain r²SCAN's. The spectrum is of independent electrons on a finer mesh, with the empty bands raised by HSE06's shift. Tauc's line is fitted where α is 30,000 to 200,000 per cm, and no gap is given where it ends well below the cells' lowest transitions. The index is at 633 nm, from ε∞ in a finite field, with that spectrum's dispersion.", "check_against_measurements": {"summary": "Against measurements on dense films and bulk glasses of oxides and oxynitrides, this method's mean error, and its root-mean-square error in a change, were: density 1% low and 5% (45 cases); Young's modulus 18% low and 21% (29 cases); index 1% high and 3% (34 cases); dielectric constant κ 3% low and 37% (76 cases); Tauc gap 13% low and 23% (31 cases, and 1 with no value). Over amorphous materials of all sorts, they were 1% high and 2% for 50 bond lengths, and 1% high and 13% for 53 coordination numbers. No formation energy or thermal conductivity was compared.", "properties": {"density": {"bar": "met", "least_change_taken_as_resolved": "12%"}, "Young's modulus": {"bar": "missed, with an error in a change of 21% (23% among films), against a bar of 11% and 64% for predicting no change", "least_change_taken_as_resolved": "26%"}, "refractive index": {"bar": "missed, with an error in a change of 4.1% among films, against a bar of 3.5% and 19% for predicting no change", "least_change_taken_as_resolved": "7%"}, "dielectric constant κ": {"bar": "missed, with an error in a change of 37% (45% among films), against a bar of 15% and 90% for predicting no change", "least_change_taken_as_resolved": "57%"}, "Tauc gap": {"bar": "missed, with an error in a change of 23%, against a bar of 9% and 39% for predicting no change", "least_change_taken_as_resolved": "26%"}, "mean bond length": {"bar": "missed, with an error in a change of 2.7% among films, against a bar of 2% and 22% for predicting no change", "least_change_taken_as_resolved": "4%"}, "mean coordination number": {"bar": "missed, with an error in a change of 13% (15% among films), against a bar of 10% and 69% for predicting no change", "least_change_taken_as_resolved": "17%"}}}, "atoms_in_the_cell": {"Hf": 17, "La": 2, "O": 67, "Si": 10, "Zr": 5}, "density_g_per_cm3": 6.54, "youngs_modulus_gpa": 107.076, "mean_coordination": 5.647, "mean_bond_length_angstrom": 2.041, "formation_energy_ev_per_atom": -3.472, "bulk_modulus_gpa": 83.89, "shear_modulus_gpa": 41.591, "failures": [], "structure_from_the_learned_potential": {"cubic_cell_side_angstrom": 10.952, "positions_angstrom": {"Hf": [[10.896, 7.208, 1.908], [2.152, 9.667, 1.921], [1.719, 3.867, 1.703], [10.88, 3.626, 9.69], [0.783, 9.121, 9.869], [8.455, 3.742, 1.086], [5.737, 8.317, 1.094], [5.344, 5.364, 10.579], [8.056, 5.045, 8.447], [4.957, 4.324, 2.721], [7.885, 1.488, 6.752], [6.433, 1.986, 9.55], [7.73, 9.426, 9.496], [10.415, 10.604, 4.633], [1.345, 7.45, 5.017], [1.858, 1.386, 7.202], [0.185, 1.277, 1.254]], "La": [[4.321, 6.94, 7.28], [2.56, 1.563, 4.062]], "O": [[0.843, 2.479, 2.826], [4.79, 6.238, 3.304], [8.563, 3.252, 2.972], [3.475, 10.814, 2.895], [1.23, 5.783, 1.603], [5.03, 0.896, 10.719], [1.11, 10.545, 0.363], [0.843, 10.861, 8.39], [4.362, 6.978, 0.563], [6.409, 4.522, 1.231], [2.982, 4.026, 3.589], [7.442, 2.291, 0.192], [1.514, 8.11, 0.609], [1.5, 2.826, 8.566], [4.059, 9.694, 0.779], [2.162, 2.094, 0.62], [6.852, 0.071, 2.743], [6.257, 5.712, 8.857], [10.651, 5.055, 8.144], [5.203, 8.796, 3.051], [1.297, 5.461, 4.827], [8.174, 6.104, 6.833], [9.691, 8.122, 0.531], [9.005, 9.832, 3.181], [0.72, 10.871, 2.897], [8.99, 4.229, 10.055], [3.632, 4.523, 0.91], [7.781, 8.695, 7.657], [4.987, 3.455, 9.734], [7.524, 7.733, 3.046], [5.804, 8.947, 9.967], [4.753, 9.821, 7.631], [10.545, 1.577, 10.067], [5.703, 10.657, 5.244], [1.39, 8.192, 3.055], [8.248, 2.972, 5.553], [7.499, 9.7, 0.743], [2.661, 8.962, 9.299], [8.477, 10.889, 5.49], [10.144, 6.946, 3.717], [8.123, 5.424, 4.321], [8.704, 6.819, 9.512], [1.604, 4.433, 10.458], [7.412, 0.28, 8.954], [9.657, 1.281, 7.673], [10.224, 7.603, 7.367], [4.538, 2.262, 2.421], [5.849, 1.307, 7.24], [7.521, 3.076, 8.187], [6.197, 3.702, 4.098], [3.649, 5.862, 9.312], [3.439, 0.643, 6.18], [0.278, 9.087, 5.396], [9.255, 0.724, 1.422], [9.249, 5.796, 1.228], [5.842, 7.85, 5.327], [3.316, 7.857, 4.916], [0.689, 0.908, 5.6], [8.532, 8.034, 5.29], [2.235, 3.099, 5.941], [10.632, 3.354, 0.855], [1.67, 6.889, 7.052], [3.296, 1.062, 8.825], [7.016, 6.923, 0.391], [3.778, 5.249, 5.946], [9.783, 10.016, 9.483], [0.771, 7.036, 9.483]], "Si": [[4.755, 7.613, 4.138], [7.792, 3.831, 4.266], [2.562, 4.514, 5.191], [8.646, 6.881, 0.16], [8.239, 10.566, 1.941], [8.533, 6.927, 4.005], [0.364, 6.533, 7.965], [10.336, 0.492, 8.873], [8.672, 7.615, 6.885], [4.929, 0.111, 6.595]], "Zr": [[3.082, 2.766, 9.936], [7.073, 9.466, 4.441], [2.446, 6.361, 10.795], [5.046, 0.532, 1.8], [4.171, 10.202, 9.578]]}}, "structure_relaxed_by_dft": {"cubic_cell_side_angstrom": 10.915, "positions_angstrom": {"Hf": [[10.859, 7.231, 1.901], [2.172, 9.636, 1.918], [1.675, 3.873, 1.712], [10.75, 3.612, 9.672], [0.806, 9.092, 9.821], [8.413, 3.768, 1.135], [5.719, 8.262, 1.077], [5.338, 5.309, 10.555], [8.015, 5.04, 8.395], [4.932, 4.284, 2.73], [7.892, 1.459, 6.762], [6.475, 1.927, 9.549], [7.715, 9.328, 9.419], [10.399, 10.584, 4.614], [1.306, 7.419, 4.996], [1.862, 1.422, 7.218], [0.208, 1.264, 1.222]], "La": [[4.28, 6.906, 7.282], [2.538, 1.549, 4.066]], "O": [[0.814, 2.467, 2.811], [4.73, 6.237, 3.237], [8.472, 3.156, 2.991], [3.48, 10.776, 2.905], [1.243, 5.808, 1.606], [5.204, 0.746, 10.714], [1.18, 10.53, 0.332], [0.895, 10.824, 8.393], [4.328, 6.946, 0.457], [6.372, 4.482, 1.261], [2.969, 3.994, 3.576], [7.53, 2.29, 0.188], [1.484, 8.101, 0.61], [1.423, 2.893, 8.523], [4.04, 9.637, 0.782], [2.113, 2.179, 0.547], [6.892, 0.025, 2.751], [6.201, 5.688, 8.814], [10.481, 5.05, 8.116], [5.171, 8.775, 3.03], [1.287, 5.43, 4.793], [8.053, 6.105, 6.777], [9.653, 8.138, 0.528], [9.041, 9.733, 3.158], [0.739, 10.837, 2.875], [8.906, 4.392, 10.089], [3.587, 4.496, 0.881], [7.71, 8.721, 7.535], [5.052, 3.376, 9.797], [7.496, 7.692, 2.99], [5.786, 8.901, 9.916], [4.738, 9.824, 7.631], [10.484, 1.561, 10.032], [5.692, 10.637, 5.23], [1.413, 8.172, 3.059], [8.224, 2.984, 5.592], [7.464, 9.601, 0.736], [2.699, 8.811, 9.275], [8.469, 10.856, 5.455], [10.15, 6.926, 3.726], [8.147, 5.385, 4.266], [8.582, 6.98, 9.456], [1.465, 4.476, 10.448], [7.495, 0.27, 8.857], [9.711, 1.286, 7.608], [10.145, 7.568, 7.307], [4.567, 2.246, 2.392], [5.857, 1.329, 7.239], [7.584, 3.06, 8.211], [6.145, 3.744, 4.156], [3.56, 5.558, 9.279], [3.438, 0.672, 6.188], [0.265, 9.064, 5.405], [9.26, 0.635, 1.368], [9.233, 5.831, 1.26], [5.814, 7.811, 5.301], [3.289, 7.823, 4.924], [0.728, 0.896, 5.59], [8.503, 8.005, 5.224], [2.246, 3.098, 5.942], [10.53, 3.332, 0.86], [1.627, 6.819, 7.037], [3.309, 1.17, 8.875], [6.969, 6.827, 0.403], [3.784, 5.24, 5.915], [9.777, 9.943, 9.413], [0.711, 7.003, 9.452]], "Si": [[4.715, 7.591, 4.117], [7.756, 3.803, 4.288], [2.559, 4.501, 5.173], [8.607, 6.888, 0.161], [8.256, 10.45, 1.918], [8.521, 6.896, 3.948], [0.302, 6.501, 7.934], [10.319, 0.471, 8.834], [8.597, 7.601, 6.815], [4.929, 0.144, 6.585]], "Zr": [[3.037, 3.016, 9.865], [7.055, 9.434, 4.433], [2.41, 6.348, 10.744], [5.075, 0.49, 1.827], [4.141, 10.194, 9.559]]}}, "run_times": ["melt and quench on the learned potential PET-MAD-S 1.6 (with VASP's single points, to correct its pressure), 6 runs (98 to 101 atoms): 8,227 to 9,980 s each on 4 vCPUs (AMD EPYC).", "r²SCAN+rVV10 relaxation in VASP, 6 runs (98 to 101 atoms): 385 to 4,914 s each on 16 vCPUs (AMD EPYC, Intel Xeon).", "r²SCAN response to a field in VASP, 4 runs (98 to 101 atoms): 2,502 to 3,749 s each on 16 vCPUs (AMD EPYC).", "r²SCAN+rVV10 force constants in VASP, 4 runs (98 to 101 atoms): 456 to 1,008 s each on 16 vCPUs (AMD EPYC, Intel Xeon).", "r²SCAN+rVV10 elastic constants in VASP, 6 runs (98 to 101 atoms): 918 to 4,408 s each on 16 vCPUs (AMD EPYC).", "HSE06 levels in VASP, 4 runs (98 to 101 atoms): 261 to 571 s each on 16 vCPUs (AMD EPYC).", "r²SCAN optical spectrum in VASP, 4 runs (98 to 101 atoms): 551 to 1,232 s each on 16 vCPUs (AMD EPYC, Intel Xeon)."]}